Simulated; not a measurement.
{"formula": "Sr4SnRuO8", "space_group": "P4/mmm", "property": "orbital make-up of the electronic states", "method": {"name": "r²SCAN, with Löwdin's projections of the states", "program": "our DFT code", "known_error": "In our tests on 61 crystals, our DFT code and VASP agreed within 0.05 eV on a centre and 1 point on a share nine times in ten, but another choice of orbitals often changes a share by 10 to 60% of itself, and typically moves a centre by 0.1 eV, or by 0.3 for an early metal's d and 0.7 for a metal's p."}, "notes": ["Our DFT code projects the states on free atoms' orbitals, made orthogonal by Löwdin's method, and our own script averages over energy, so counts and shares are approximate.", "A shell's centre is the mean energy of the middle 80% of its filled states, over all its element's atoms, and its marks are the means around their 10% and 90% points. Its count includes its share of the bonds, so a formally empty shell has one too.", "What a shell has below the lowest energy that is counted, as in the 2s bands of N, O and F, is left out, so its count can be short.", "Energies are from the Fermi level, and states are counted down to −12 eV, or −17 for Sn 5s. A shell may have gaps between its marks, so its centre is a mean and needn't be a level. Weight in a distant band can pull a mark far out, and the centre too.", "Densities of states are of both spins, and are converged to about 5%, except beside narrow peaks and in dips. Those at the Fermi level are averaged over about 0.1 eV, so beside a steep edge they take in its tail.", "The rest of the states lies in shells that aren't named, such as most elements' outer s, or in no orbital, as between the atoms. Most metals' empty p shells aren't projected on, so their neighbours' counts and shares take in part of that weight.", "The empty d shell of Sr is projected on for the shares, and not for the counts.", "The d shell of Sr is wide enough to take in part of the neighbours' states, so its weight at the Fermi level can be too high.", "These states are calculated without spin–orbit coupling, which would split Sn 5p.", "The remaining notes are on the crystal's structure and ground state.", "Without a U, r²SCAN can turn an insulating oxide or halide with moments into a metal.", "The magnetic orders were compared without spin–orbit coupling, which is strong on Ru, and can change which is lowest.", "r²SCAN can give a metal moments that are too large, or that the real one lacks, and can choose the wrong order."], "caution": "The crystal's structure or ground state is in some doubt; see the notes after the results.", "values": {"filled_shells": {"Sn 5s": {"electrons_per_atom": 0.6, "centre_eV": -8.34, "lower_mark_eV": -10.2, "upper_mark_eV": -5.0}, "Sn 5p": {"electrons_per_atom": 0.9, "centre_eV": -5.59, "lower_mark_eV": -7.8, "upper_mark_eV": -3.7}, "Ru 4d": {"electrons_per_atom": 5.9, "centre_eV": -4.04, "lower_mark_eV": -7.1, "upper_mark_eV": -0.5}, "O 2p": {"electrons_per_atom": 5.2, "centre_eV": -3.61, "lower_mark_eV": -6.3, "upper_mark_eV": -2.1}}, "states_at_the_fermi_level_per_eV_per_atom": 0.18, "mean_states_per_eV_per_atom_in_ranges_from_the_fermi_level": {"−1.5 to 0 eV": 0.17, "−0.3 to 0 eV": 0.18, "0 to 0.3 eV": 0.14, "0 to 1.5 eV": 0.12}, "shares_at_the_fermi_level_percent": {"Ru 4d": 64, "O 2p": 29, "Sr 4d": 4, "the rest": 2}, "states_at_the_fermi_level_per_eV_per_atom_of_its_element": {"Sr 4d": 0.027, "Sn 5s": 0.0, "Sn 5p": 0.0, "Ru 4d": 1.63, "O 2p": 0.093}}, "structure": {"cell": {"a": 3.975, "c": 12.648}, "sites": [["Sr", "2g", 0, 0, 0.3572], ["Sr", "2h", 0.5, 0.5, 0.1493], ["Sn", "1a", 0, 0, 0], ["Ru", "1d", 0.5, 0.5, 0.5], ["O", "2e", 0, 0.5, 0.5], ["O", "2f", 0, 0.5, 0], ["O", "2g", 0, 0, 0.1649], ["O", "2h", 0.5, 0.5, 0.3399]], "relaxed_in": "r²SCAN", "starting_structure": "a calculated one, made by putting other elements into a structure from the Materials Project or the Crystallography Open Database and relaxing it with the learned potential PET-OMat"}, "ground_state": {"method": "r²SCAN", "program": "our DFT code", "energy_above_hull_meV_per_atom": 15, "magnetic_order": "ferromagnetic", "kind_of_order_is_decided_in_this_method": false}, "notes_on_the_results": {"notes": ["Within 1.5 eV of the Fermi level the density of states, per eV and atom and averaged over about 0.1 eV, is highest (0.36) at −1.25 eV. It stays above half of that from −1.38 to −0.73 eV. Within 1.5 eV of the Fermi level it is lowest (0.025) at −0.35 eV.", "The remaining notes are on the crystal's structure and ground state.", "The magnetic order is undecided, since the lowest states are too close to rank with confidence."]}, "run_times": {"this_property": ["Our DFT code, r²SCAN single point with density of states, 2 runs (14 atoms, 243 k-points, 1,734-point k-mesh for the density of states, spin-polarised): 37 to 38 s each on 16 vCPUs (AMD EPYC).", "Of these, the runs added for the analysis of the shells (methods run: r²SCAN) used 10 vCPU-minutes.", "Of these, the runs added for the analysis of the Fermi level (methods run: r²SCAN) used 9.9 vCPU-minutes.", "A calculation may also rest on runs that weren't added for it."]}}